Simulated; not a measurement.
{"formula": "CaSn(BO3)2", "space_group": "R-3", "property": "point defect", "of": {"defect": "Sn on Ca's site"}, "method": {"name": "HSE06 supercell at one k-point, with the atoms held where r²SCAN left them after a search in PBEsol, and corrected for its size", "program": "VASP 6.6.1, with our DFT code for the band gap and the permittivities, and pydefect 0.10.1 for the correction"}, "notes": ["Charges from +2 to 0 were calculated, in a supercell of 80 atoms whose images lie 9.7 Å apart. There, at one mean-value k-point, away from Γ, VASP relaxed ten defect structures with PBEsol, and then, with r²SCAN, the best at each charge that the defect held. A relaxation stops, often at its first step in the second functional, once it is predicted to gain under 4 meV more in the first or 8 meV in the second, and that gain is counted. One that runs out of steps may have up to 50 meV left. The size correction (after Kumagai and Oba) uses a static permittivity of 7.6 to 9.0 by axis.", "VASP then ran HSE06 on three of the defect's structures and on the perfect cell, with the atoms held. Those are the states that were stable in r²SCAN or might become so, and the hybrid hasn't tested any other charge. The valence-band top is the perfect cell's highest level, moved by r²SCAN's step from its k-point to the true top, and the gap of 5.9 eV is HSE06's by our DFT code. These values leave out spin–orbit coupling, which hardly changes the ground state's gap.", "Only the nearest neighbours are listed, so longer bonds may be left out.", "The remaining notes are on the crystal's structure and ground state.", "The gap in r²SCAN is typically 20 to 30% too narrow, by our tests."], "caution": "Some of these results are doubtful; see the notes after them.", "structure": {"cell": {"a": 4.868, "c": 16.104}, "sites": [["Ca", "3a", 0, 0, 0], ["Sn", "3b", 0, 0, 0.5], ["B", "6c", 0, 0, 0.2396], ["O", "18f", 0.0292, 0.7331, 0.2419]], "relaxed_in": "r²SCAN", "starting_structure": "a measured one from the Crystallography Open Database"}, "values": {"host_band_gap_eV": 5.88, "stable_charges": [2, 0], "further_charges_may_be_stable": true, "transition_levels": [{"charges": "+2/0", "above_valence_band_eV": 2.85, "below_conduction_band_eV": 3.03}]}, "ground_state": {"method": "r²SCAN", "program": "our DFT code", "energy_above_hull_meV_per_atom": 0, "magnetic_order": "none"}, "notes_on_the_results": {"notes": ["As the Fermi level rises through the gap, the defect's charge goes from +2 to 0. (+2/0) lies 2.85 eV above the valence-band top and 3.03 eV below the conduction-band bottom. It takes more than one electron at once (negative U), and there the charge +1 lies 0.16 eV higher. No negative state was found to be stable in the gap.", "Counting from the valence-band top, the study from r²SCAN's energies, in the same gap, has (+2/0) at 2.97 eV.", "At a charge of +2, it has 6 O at 2.15 Å, where Ca had 6 O at 2.37 Å. At a charge of 0, it has 6 O at 2.44 Å, where Ca had 6 O at 2.37 Å.", "No run was made at a negative charge, since the search stops where PBEsol shows no level of the defect's own for more electrons, so such a state isn't ruled out.", "HSE06 often makes so wide a gap too narrow, by a few tenths of an eV or, in the widest, by over 2 eV, so levels may lie further from one edge or both than is given, and one just inside the true gap may be missed."], "on_the_method": {"known_error": "This sort of defect wasn't checked systematically, but donors' levels deeper than 0.1 eV were 0.3 eV from measured ones on average, and anion vacancies' 0.5 eV."}}, "run_times": {"this_property": ["Our DFT code, r²SCAN single point (10 atoms, 98 k-points): 6 s on 4 vCPUs (AMD EPYC).", "Our DFT code, HSE06 single point (10 atoms, 4×4×4 k-mesh): 11 s on 16 vCPUs (AMD EPYC).", "Our DFT code, r²SCAN single point with band energies (10 atoms, 196 k-points, bands at 4 k-points): 8 s on 4 vCPUs (AMD EPYC).", "Our DFT code, r²SCAN DFPT Γ-point phonons, permittivity and Born charges with their ground state (10 atoms, 98 k-points, further k-points of its own for the field's response): 12 s on 16 vCPUs (AMD EPYC).", "pydefect, finite-size charge corrections, 10 runs: 2 to 3 s each on 4 vCPUs, summing to 25 s.", "Its runs, timed or not, include those on the perfect crystal, and the semilocal search for the defect's structures."]}}